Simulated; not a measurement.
{"formula": "YAg2SbSe4", "space_group": "P2/m", "property": "effective masses", "method": {"name": "r²SCAN without spin–orbit coupling or phonons, as the bare bands' conductivity masses, averaged over each edge's carriers at 300 K", "program": "The DFT code and BoltzTraP2 26.3.1"}, "notes": ["A carrier's mass is the harmonic mean over directions.", "The distance to the next band is the least at one k-point, among the states within 0.1 eV of the edge.", "Spin–orbit coupling on its heavy atoms can change the masses markedly.", "Coordinates of k are in the reciprocal axes of the conventional cell.", "The remaining notes are on the crystal's structure and ground state.", "r²SCAN puts Cu's and Ag's filled d levels too high, so such a compound's gap is typically 0.6 to 1.1 eV too narrow, and can close."], "caution": "Some of these results are doubtful; see the notes after them.", "values": {"electron_mass_mₑ": 0.23, "electron_masses_by_direction_mₑ": {"along b": 0.15, "along c": 0.26, "normal to the bc plane": 0.41}, "electron_density_of_states_mass_mₑ": 0.34, "effective_density_of_conduction_states_at_300_K_per_cm3": 5e+18, "conduction_bottom_at": "zone-boundary point k = (0.5, 0, 0)", "distance_to_the_next_conduction_band_eV": 1.36, "hole_mass_mₑ": 0.2, "hole_masses_by_direction_mₑ": {"at 19° from c": 0.089, "at 19° from the normal to the bc plane": 0.51, "along b": 0.67}, "hole_density_of_states_mass_mₑ": 0.29, "effective_density_of_valence_states_at_300_K_per_cm3": 4e+18, "valence_top_at": "zone-boundary point k = (0, 0.5, 0)", "distance_to_the_next_valence_band_eV": 0.92}, "structure": {"cell": {"a": 6.921, "b": 4.123, "c": 7.187, "beta": 110.49}, "sites": [["Ag", "1a", 0, 0, 0], ["Ag", "1f", 0, 0.5, 0.5], ["Y", "1e", 0.5, 0.5, 0], ["Sb", "1g", 0.5, 0, 0.5], ["Se", "2m", 0.2535, 0, 0.7499], ["Se", "2n", 0.2481, 0.5, 0.2471]], "relaxed_in": "r²SCAN", "starting_structure": "a calculated one from the Alexandria database"}, "ground_state": {"method": "r²SCAN", "program": "dft", "energy_above_hull_meV_per_atom": 39, "magnetic_order": "none"}, "notes_on_the_results": {"notes": ["The gap of these bands, 0.16 eV, is well under HSE06's with spin–orbit coupling, 0.37, so a light band's mass is probably too light."], "on_the_method": {"known_error": "These bands' gap is far from HSE06's, which our tests don't cover, and a light band's mass can then be off by a factor of two or more."}}, "run_times": {"this_property": ["r²SCAN single point with band energies, 2 runs (8 atoms, 120 k-points): 11 s (bands at 18 k-points) and 17 s (bands at 78 k-points) on 4 vCPUs (AMD EPYC).", "r²SCAN single point with band energies, 4 runs (8 atoms, 120 k-points): from 10 s (bands at 320 k-points) to 15 s (bands at 264 k-points) on 16 vCPUs (AMD EPYC), summing to 50 s.", "BoltzTraP2, band interpolation and Boltzmann transport (8 atoms, 2 bands, 594 irreducible k-points): 24 s on 4 vCPUs (Intel Xeon).", "Together these used 17 vCPU-minutes."]}}